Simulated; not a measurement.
{"material": "amorphous Al₆₉Zr₁₄Si₁₁Ta₆ oxide", "family": "amorphous high-κ oxides", "design": {"base": "Al", "second": "Zr", "second_percent": 14, "third": "Ta", "third_percent": 6, "fourth": "Si", "fourth_percent": 11, "nitrogen": 0}, "nominal_atomic_percent": {"Al": 25.7, "O": 62.76, "Si": 4.1, "Ta": 2.23, "Zr": 5.21}, "method": "One cell of this glass, which learned potentials quenched from the melt and DFT then relaxed. One cell's values scatter about the glass's. Springs kept the hot anions from pairing. So fast a quench leaves more disorder than a real glass has, and the composition may really crystallise or unmix. VASP then calculated the cells in r²SCAN+rVV10 at one k-point, without spin. A cell counts as relaxed if no force is over 0.15 eV/Å. A learned potential proposes how the ions follow a strain or a field, and directions in which it slides are pinned. That can leave one cell's modulus a fifth too high. The moduli are Voigt's averages, an upper bound. Neighbours are counted within 1.32 times the cation's usual distance to its three nearest anions, and their means are over the cations. The mean bond length averages each kind of bond's median. The formation energy is from the elements' crystals and molecules, whose runs had their own cutoff and k-meshes, with no correction. The electrons' responses are plain r²SCAN's. The spectrum is of independent electrons on a finer mesh, with the empty bands raised by HSE06's shift. Tauc's line is fitted where α is 30,000 to 200,000 per cm, and no gap is given where it ends well below the cells' lowest transitions. The index is at 633 nm, from ε∞ in a finite field, with that spectrum's dispersion.", "check_against_measurements": {"summary": "Against measurements on dense films and bulk glasses of oxides and oxynitrides, this method's mean error, and its root-mean-square error in a change, were: density 1% low and 5% (45 cases); Young's modulus 18% low and 21% (29 cases); index 1% high and 3% (34 cases); dielectric constant κ 3% low and 37% (76 cases); Tauc gap 13% low and 23% (31 cases, and 1 with no value). Over amorphous materials of all sorts, they were 1% high and 2% for 50 bond lengths, and 1% high and 13% for 53 coordination numbers. No formation energy or thermal conductivity was compared.", "properties": {"density": {"bar": "met", "least_change_taken_as_resolved": "12%"}, "Young's modulus": {"bar": "missed, with an error in a change of 21% (23% among films), against a bar of 11% and 64% for predicting no change", "least_change_taken_as_resolved": "26%"}, "refractive index": {"bar": "missed, with an error in a change of 4.1% among films, against a bar of 3.5% and 19% for predicting no change", "least_change_taken_as_resolved": "7%"}, "dielectric constant κ": {"bar": "missed, with an error in a change of 37% (45% among films), against a bar of 15% and 90% for predicting no change", "least_change_taken_as_resolved": "57%"}, "Tauc gap": {"bar": "missed, with an error in a change of 23%, against a bar of 9% and 39% for predicting no change", "least_change_taken_as_resolved": "26%"}, "mean bond length": {"bar": "missed, with an error in a change of 2.7% among films, against a bar of 2% and 22% for predicting no change", "least_change_taken_as_resolved": "4%"}, "mean coordination number": {"bar": "missed, with an error in a change of 13% (15% among films), against a bar of 10% and 69% for predicting no change", "least_change_taken_as_resolved": "17%"}}}, "atoms_in_the_cell": {"Al": 25, "O": 63, "Si": 4, "Ta": 3, "Zr": 5}, "density_g_per_cm3": 3.983, "youngs_modulus_gpa": 125.374, "mean_coordination": 4.865, "mean_bond_length_angstrom": 1.868, "formation_energy_ev_per_atom": -3.216, "static_dielectric_constant": 10.334, "refractive_index": 1.776, "tauc_gap_ev": 5.444, "bulk_modulus_gpa": 90.096, "shear_modulus_gpa": 49.435, "electronic_dielectric_constant": 3.086, "hse06_gap_between_levels_at_gamma_ev": 5.035, "failures": [], "structure_from_the_learned_potential": {"cubic_cell_side_angstrom": 10.512, "positions_angstrom": {"Al": [[8.356, 5.366, 2.824], [4.83, 3.464, 10.103], [8.936, 10.376, 2.263], [6.752, 6.597, 8.199], [3.834, 4.197, 2.54], [4.172, 9.867, 7.574], [7.818, 9.443, 10.217], [6.177, 10.185, 2.498], [4.295, 4.851, 7.593], [4.011, 2.034, 7.489], [5.576, 6.887, 2.978], [1.546, 6.547, 7.192], [2.427, 1.945, 10.486], [7.631, 6.763, 0.32], [6.847, 3.372, 6.637], [3.022, 5.52, 10.282], [7.128, 1.029, 7.959], [1.095, 0.62, 7.14], [7.003, 1.564, 0.454], [7.044, 5.624, 5.373], [3.47, 8.772, 2.675], [8.093, 3.91, 9.333], [9.181, 7.558, 4.037], [3.599, 1.243, 4.146], [9.457, 6.467, 8.714]], "O": [[2.83, 0.497, 7.347], [7.505, 9.64, 1.405], [7.208, 0.462, 9.626], [0.601, 2.303, 7.225], [3.929, 2.048, 9.501], [6.605, 3.992, 4.916], [2.472, 4.558, 3.561], [2.323, 1.775, 1.712], [4.503, 4.997, 9.328], [1.377, 3.243, 9.853], [3.579, 4.002, 0.797], [1.403, 0.612, 10.017], [0.156, 7.368, 7.814], [1.075, 5.016, 6.376], [3.792, 5.299, 5.897], [9.079, 3.848, 0.289], [5.309, 3.363, 7.476], [9.716, 4.724, 8.503], [8.127, 8.633, 5.116], [5.171, 6.596, 7.432], [6.015, 6.856, 4.74], [5.964, 1.285, 1.778], [6.914, 7.998, 9.811], [7.839, 2.671, 8.018], [0.061, 7.87, 5.086], [9.649, 8.796, 2.82], [6.972, 1.718, 5.722], [1.774, 1.968, 4.185], [8.063, 3.627, 2.684], [8.462, 5.973, 4.456], [4.45, 2.693, 3.305], [7.65, 0.296, 3.58], [8.267, 7.422, 7.731], [2.838, 10.089, 3.793], [0.34, 10.331, 5.742], [5.405, 0.671, 7.555], [0.125, 0.516, 2.764], [9.425, 6.967, 10.476], [7.291, 6.545, 2.018], [5.007, 9.012, 6.199], [7.253, 5.151, 7.023], [1.668, 8.12, 2.484], [1.391, 8.515, 10.278], [7.415, 5.568, 9.539], [3.772, 8.989, 8.973], [1.443, 5.779, 0.747], [3.592, 7.099, 0.315], [5.284, 0.422, 4.08], [5.355, 8.633, 2.611], [9.885, 6.236, 2.548], [2.879, 3.547, 7.54], [0.068, 3.061, 2.363], [8.632, 1.494, 1.303], [6.564, 3.115, 10.289], [2.592, 7.746, 6.485], [2.066, 5.676, 8.667], [5.132, 5.303, 2.561], [3.749, 2.161, 5.667], [7.983, 10.218, 7.141], [0.183, 9.964, 8.172], [3.47, 9.575, 1.088], [9.579, 9.699, 10.493], [3.735, 7.412, 3.887]], "Si": [[3.182, 8.579, 10.384], [0.507, 9.861, 9.777], [1.103, 1.866, 2.711], [9.17, 3.003, 1.607]], "Ta": [[0.978, 3.876, 8.191], [0.482, 7.148, 1.308], [4.22, 7.213, 5.696]], "Zr": [[6.386, 2.321, 3.744], [2.372, 3.772, 5.3], [0.883, 9.474, 3.998], [6.74, 10.127, 5.473], [9.55, 8.79, 6.722]]}}, "structure_relaxed_by_dft": {"cubic_cell_side_angstrom": 10.522, "positions_angstrom": {"Al": [[8.361, 5.374, 2.831], [4.834, 3.475, 10.117], [8.943, 10.396, 2.282], [6.757, 6.602, 8.216], [3.843, 4.203, 2.547], [4.175, 9.88, 7.581], [7.829, 9.454, 10.237], [6.182, 10.2, 2.501], [4.307, 4.854, 7.594], [4.016, 2.04, 7.508], [5.574, 6.895, 2.991], [1.541, 6.557, 7.193], [2.427, 1.942, 10.487], [7.637, 6.771, 0.324], [6.86, 3.366, 6.639], [3.02, 5.522, 10.29], [7.131, 1.022, 7.971], [1.097, 0.621, 7.135], [7.008, 1.571, 0.455], [7.061, 5.634, 5.392], [3.476, 8.782, 2.679], [8.099, 3.917, 9.331], [9.188, 7.567, 4.041], [3.602, 1.237, 4.162], [9.46, 6.478, 8.716]], "O": [[2.831, 0.497, 7.363], [7.517, 9.66, 1.414], [7.223, 0.467, 9.641], [0.607, 2.303, 7.227], [3.93, 2.063, 9.508], [6.627, 4.001, 4.922], [2.476, 4.573, 3.562], [2.323, 1.783, 1.701], [4.496, 5.0, 9.331], [1.384, 3.245, 9.859], [3.59, 4.02, 0.804], [1.4, 0.61, 10.034], [0.154, 7.377, 7.822], [1.077, 5.021, 6.383], [3.799, 5.308, 5.904], [9.087, 3.832, 0.272], [5.316, 3.366, 7.472], [9.719, 4.737, 8.509], [8.139, 8.644, 5.118], [5.179, 6.605, 7.436], [6.024, 6.862, 4.755], [5.971, 1.294, 1.781], [6.923, 8.009, 9.824], [7.846, 2.667, 8.025], [0.061, 7.872, 5.092], [9.654, 8.814, 2.835], [6.964, 1.715, 5.736], [1.785, 1.973, 4.184], [8.071, 3.634, 2.677], [8.473, 5.983, 4.466], [4.45, 2.694, 3.322], [7.659, 0.305, 3.59], [8.268, 7.428, 7.73], [2.846, 10.096, 3.802], [0.341, 10.347, 5.739], [5.403, 0.671, 7.583], [0.13, 0.515, 2.77], [9.431, 6.972, 10.482], [7.298, 6.556, 2.023], [5.007, 9.026, 6.209], [7.258, 5.148, 7.044], [1.672, 8.127, 2.48], [1.398, 8.519, 10.284], [7.423, 5.575, 9.554], [3.773, 8.995, 8.977], [1.435, 5.777, 0.734], [3.593, 7.1, 0.318], [5.292, 0.426, 4.085], [5.365, 8.645, 2.615], [9.89, 6.251, 2.55], [2.883, 3.557, 7.548], [0.062, 3.059, 2.37], [8.64, 1.491, 1.307], [6.566, 3.122, 10.295], [2.588, 7.755, 6.483], [2.063, 5.683, 8.673], [5.156, 5.293, 2.593], [3.745, 2.16, 5.684], [7.988, 10.226, 7.147], [0.192, 9.971, 8.172], [3.481, 9.58, 1.089], [9.593, 9.691, 10.499], [3.753, 7.41, 3.875]], "Si": [[3.187, 8.584, 10.392], [0.51, 9.866, 9.78], [1.108, 1.868, 2.71], [9.179, 3.003, 1.604]], "Ta": [[0.978, 3.884, 8.194], [0.483, 7.155, 1.301], [4.227, 7.224, 5.701]], "Zr": [[6.396, 2.332, 3.751], [2.386, 3.778, 5.302], [0.88, 9.475, 4.004], [6.753, 10.134, 5.469], [9.56, 8.801, 6.729]]}}, "run_times": ["melt and quench on the learned potential PET-MAD-S 1.6 (with VASP's single points, to correct its pressure), 6 runs (99 to 102 atoms): 5,661 to 11,420 s each on 4 vCPUs (AMD EPYC, Intel Xeon).", "r²SCAN+rVV10 relaxation in VASP, 6 runs (99 to 102 atoms): 194 to 878 s each on 16 vCPUs (AMD EPYC, Intel Xeon).", "r²SCAN response to a field in VASP, 4 runs (99 to 102 atoms): 740 to 1,770 s each on 16 vCPUs (AMD EPYC, Intel Xeon).", "r²SCAN+rVV10 force constants in VASP, 4 runs (99 to 102 atoms): 330 to 598 s each on 16 vCPUs (AMD EPYC, Intel Xeon).", "r²SCAN+rVV10 elastic constants in VASP, 6 runs (99 to 102 atoms): 740 to 987 s each on 16 vCPUs (AMD EPYC, Intel Xeon).", "HSE06 levels in VASP, 4 runs (99 to 102 atoms): 170 to 250 s each on 16 vCPUs (AMD EPYC, Intel Xeon).", "r²SCAN optical spectrum in VASP, 4 runs (99 to 102 atoms): 388 to 690 s each on 16 vCPUs (AMD EPYC, Intel Xeon)."]}